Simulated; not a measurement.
{"formula": "C4H8MnN2O6", "space_group": "C2/c", "property": "orbital make-up of the electronic states", "method": {"name": "r²SCAN+U+rVV10 (U = 1.7 eV on Mn), with Löwdin's projections of the states", "program": "our DFT code", "known_error": "In our tests on eleven compounds of Cr to Ni, VASP's U, which acts on other orbitals than our DFT code's, gave the d states 1 to 9 points more of the valence edge, in one made the lowest empty state another band's, and moved the d states' centre up by up to 0.4 eV and the anion's p down by up to 0.6 in the five where those were compared, while another choice of orbitals often changes a share by 10 to 60% of itself."}, "notes": ["Our DFT code projects the states on free atoms' orbitals, made orthogonal by Löwdin's method, and our own script averages over energy, so counts and shares are approximate.", "A shell's centre is the mean energy of the middle 80% of its filled states, over all its element's atoms, and its marks are the means around their 10% and 90% points. Its count includes its share of the bonds, so a formally empty shell has one too.", "Energies are from the valence-band top, and states are counted down to −12 eV. A shell may have gaps between its marks, so its centre is a mean and needn't be a level. Weight in a distant band can pull a mark far out, and the centre too.", "The U lowers the filled states of the shell that it acts on and raises the empty ones, so these figures depend on its size.", "The shares of the highest filled and the lowest empty state are means over any states that are degenerate with them. Those within 0.3 eV can differ, since a flatter band nearby can outweigh that state.", "The rest of the states lies in shells that aren't named, such as most elements' outer s, or in no orbital, as between the atoms. Most metals' empty p shells aren't projected on, so their neighbours' counts and shares take in part of that weight.", "The remaining notes are on the crystal's structure and ground state.", "In our tests on oxides of divalent Mn or Ni, the gap in r²SCAN with a U was mostly too narrow, by up to 1.8 eV.", "r²SCAN+U+rVV10 can choose the wrong magnetic order, or give one to a crystal that really has none."], "caution": "Some of these results are doubtful; see the notes after them.", "values": {"filled_shells": {"N 2p": {"electrons_per_atom": 3.7, "centre_eV": -6.13, "lower_mark_eV": -9.9, "upper_mark_eV": -2.0}, "H 1s": {"electrons_per_atom": 0.6, "centre_eV": -7.33, "lower_mark_eV": -10.4, "upper_mark_eV": -2.2}, "Mn 3d": {"electrons_per_atom": 5.2, "centre_eV": -2.06, "lower_mark_eV": -4.6, "upper_mark_eV": -0.1}, "C 2p": {"electrons_per_atom": 2.0, "centre_eV": -7.14, "lower_mark_eV": -10.1, "upper_mark_eV": -5.2}, "O 2p": {"electrons_per_atom": 4.8, "centre_eV": -4.39, "lower_mark_eV": -8.4, "upper_mark_eV": -1.9}}, "shares_within_0.3_eV_of_the_valence_band_top_percent": {"Mn 3d": 54, "O 2p": 40, "H 1s": 1, "C 2p": 1, "the rest": 4}, "shares_within_0.3_eV_of_the_conduction_band_bottom_percent": {"C 2p": 52, "N 2p": 26, "O 2p": 11, "Mn 3d": 2, "H 1s": 1, "the rest": 9}, "shares_of_the_highest_filled_state_percent": {"Mn 3d": 52, "O 2p": 43, "H 1s": 1, "C 2p": 1, "the rest": 3}, "shares_of_the_lowest_empty_state_percent": {"C 2p": 51, "O 2p": 17, "N 2p": 17, "Mn 3d": 4, "H 1s": 1, "the rest": 10}}, "structure": {"cell": {"a": 12.72, "b": 8.755, "c": 8.089, "beta": 115}, "sites": [["N", "8f", 0.0704, 0.2085, 0.3978], ["H", "4e", 0, 0.4031, 0.25], ["H", "4e", 0, 0.6897, 0.25], ["H", "8f", 0.076, 0.0917, 0.3972], ["H", "8f", 0.1215, 0.2693, 0.512], ["H", "8f", 0.2476, 0.0671, 0.6738], ["Mn", "4c", 0.25, 0.25, 0], ["C", "4e", 0, 0.279, 0.25], ["C", "4e", 0, 0.8156, 0.25], ["C", "8f", 0.2092, 0.4928, 0.7062], ["O", "8f", 0.09, 0.1176, 0.86], ["O", "8f", 0.1639, 0.4461, 0.0517], ["O", "8f", 0.2078, 0.3513, 0.7343]], "relaxed_in": "r²SCAN+U+rVV10 (U = 1.7 eV on Mn)", "starting_structure": "a measured one from the Crystallography Open Database"}, "ground_state": {"method": "r²SCAN+U+rVV10", "program": "our DFT code", "energy_above_hull_meV_per_atom": 125, "magnetic_order": "antiferromagnetic"}, "notes_on_the_results": {"notes": ["What a shell has below the lowest energy that is counted, as in the 2s bands of N, O and F, is left out, so its count can be short. That limit may run through a band here, so the marks and centres of H 1s and C 2p may depend on it.", "The remaining notes are on the crystal's structure and ground state.", "Its volume ends 6% smaller than in the measured structure from which it began.", "In rougher runs, whose k-points may differ, another magnetic order has nearly the lowest one's energy, and a gap in r²SCAN+U+rVV10 that is about 0.3 eV narrower."]}, "run_times": {"this_property": ["Our DFT code, r²SCAN+U+rVV10 single point with density of states (42 atoms, 4×4×4 k-mesh, 8×8×8 k-mesh for the density of states, spin-polarised): 3.8 min on 16 vCPUs (AMD EPYC)."]}}